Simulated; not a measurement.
{"material": "amorphous Si₃₃Ge₃₂Te₃₅", "nominal_atomic_percent": {"Ge": 32.0, "Si": 33.0, "Te": 35.0}, "how_its_cells_were_made": "A learned potential (a NEP) cooled 6 melts of about 100 atoms (starting temperature 1200 K) at 0.7 K/ps, under 0.3 GPa, and another, PET-MAD, annealed them. VASP, in r²SCAN+rVV10 without spin, then relaxed each glass's atoms and volume at 0 K. The melts were cooled under a load, which was chosen to bring six trial glasses near their measured densities. So fast a quench leaves more disorder than a real glass has, and the composition may really crystallise or unmix.", "cell": "Number 6 of 6. One cell's values scatter about the glass's.", "atoms_in_the_cell": {"Ge": 32, "Si": 33, "Te": 35}, "structure": {"method": "A learned potential's quench, last relaxed in r²SCAN+rVV10 by our DFT code.", "cubic_cell_side_angstrom": 13.997, "positions_angstrom": {"Ge": [[1.29, 11.11, 6.39], [9.13, 10.73, 5.3], [0.43, 5.44, 7.81], [12.23, 8.44, 7.21], [10.48, 2.17, 2.22], [11.79, 1.84, 11.35], [0.54, 13.55, 9.3], [2.28, 13.23, 7.48], [10.9, 7.71, 10.66], [12.18, 4.97, 8.67], [2.23, 5.28, 1.12], [5.41, 9.15, 2.6], [2.54, 8.39, 9.53], [11.32, 11.48, 9.78], [13.06, 12.03, 5.88], [12.47, 12.88, 8.15], [2.12, 8.91, 7.22], [2.7, 2.49, 9.7], [11.31, 3.95, 12.48], [12.19, 5.71, 11.02], [4.33, 8.12, 11.34], [9.03, 4.68, 13.14], [8.06, 7.84, 5.54], [11.06, 0.8, 7.69], [3.08, 8.58, 1.7], [12.38, 9.28, 9.53], [6.75, 2.77, 1.14], [0.76, 13.93, 4.41], [0.97, 4.37, 13.19], [4.13, 8.17, 5.95], [11.2, 2.74, 9.13], [0.66, 9.55, 10.5]], "Si": [[4.36, 10.36, 12.38], [7.95, 1.29, 9.65], [11.51, 10.23, 5.72], [6.55, 11.02, 12.91], [5.46, 5.42, 4.33], [0.47, 6.14, 11.65], [8.7, 0.48, 7.59], [9.31, 12.92, 4.06], [4.78, 0.08, 11.66], [1.69, 2.45, 11.91], [0.07, 8.16, 4.07], [10.8, 6.48, 7.41], [5.35, 3.32, 3.08], [8.51, 13.69, 11.25], [0.32, 7.51, 6.37], [0.36, 6.41, 2.44], [5.49, 1.44, 4.54], [9.51, 8.8, 12.16], [12.83, 4.23, 0.25], [11.66, 12.12, 12.07], [2.33, 1.15, 5.94], [9.89, 0.39, 0.71], [7.84, 10.1, 11.15], [1.3, 11.84, 10.79], [0.03, 0.9, 11.33], [3.63, 12.1, 10.99], [6.74, 13.37, 12.8], [9.81, 1.2, 4.33], [10.49, 0.12, 12.43], [12.75, 2.96, 2.2], [7.51, 0.44, 0.83], [1.78, 6.14, 9.69], [8.95, 11.76, 9.92]], "Te": [[9.72, 5.65, 5.33], [11.68, 8.92, 3.54], [10.89, 12.53, 2.16], [7.46, 10.17, 1.15], [4.18, 11.75, 8.56], [1.53, 10.27, 3.8], [8.91, 4.21, 1.86], [3.56, 1.49, 13.36], [4.36, 6.51, 0.36], [11.95, 1.73, 5.48], [5.98, 6.34, 6.76], [2.87, 3.18, 2.6], [7.93, 12.01, 7.51], [3.13, 6.39, 4.31], [6.72, 3.51, 12.63], [8.76, 3.67, 9.59], [8.99, 7.27, 8.94], [3.53, 13.64, 4.01], [0.06, 12.73, 12.88], [5.45, 10.23, 5.02], [8.36, 7.22, 13.71], [7.89, 2.22, 5.81], [6.92, 13.25, 3.03], [0.13, 0.9, 1.96], [6.12, 9.14, 9.57], [0.82, 8.37, 12.82], [3.2, 11.08, 0.52], [5.44, 1.28, 9.52], [13.54, 4.55, 4.03], [3.88, 4.83, 9.97], [12.28, 6.57, 0.96], [7.04, 7.05, 3.09], [0.79, 2.8, 7.76], [4.23, 2.84, 6.33], [11.07, 10.18, 13.59]]}}, "density": {"method": "The volume that VASP's r²SCAN+rVV10 gave after the learned potential's quench.", "known_error": "It was about 4% under the measured density in 32 chalcogenide glasses and films.", "g_per_cm3": 4.67}, "thermal_conductivity": {"method": "Calculated by the harmonic theory of Allen and Feldman, in r²SCAN+rVV10 without spin, by our plane-wave PAW DFT code. That relaxed the cell's atoms again at its volume, to 0.003 eV/Å, and found its force constants by perturbation theory, at 300 eV and Γ. They were interpolated to 4×4×4 wavevectors, with the long-ranged forces of the Born charges. A mode's diffusivity sums its couplings to the others by the heat flux, and we gave that sum's delta function a Gaussian's standard deviation of 0.5 meV, which is four spacings of the lower half of the modes. The modes have Bose–Einstein statistics, and the structure is frozen at every temperature. Anharmonicity, the long free paths of sound waves, any electrons' heat and a film's interfaces are left out.", "known_error": "It usually reads low, and it failed its check on changes. For about 35 chalcogenide glasses and films at room temperature, it gave a median of about 0.75 of the measured value, and 0.6 to 1.15 for eight in ten. Most bulk selenides read about 0.7, as did Ge₂Sb₂Te₅, the best-measured film, while one laboratory's films and two Te-rich glasses mostly read high. It followed the changes among bulk Ge–Ga–Se glasses, but among like tellurides it did worse than assuming none. Other temperatures are unchecked, and many such glasses soften or crystallise below 600 K.", "at_300_k_w_per_m_k": 0.197, "along_x_y_and_z_at_300_k_w_per_m_k": [0.211, 0.204, 0.178], "by_temperature_w_per_m_k": {"100 K": 0.169, "150 K": 0.185, "200 K": 0.192, "250 K": 0.195, "300 K": 0.197, "400 K": 0.2, "500 K": 0.201, "600 K": 0.201}}, "dielectric_response": {"method": "Perturbation theory in r²SCAN+rVV10 by our DFT code, on one shifted k-point, with the ions' part from the harmonic modes at Γ. One soft mode can dominate that part in a cell.", "known_error": "These weren't checked against measurements, and defect levels in a quenched cell's gap can inflate them. In 99 chalcogenide cells the electronic constant was a median 6% above that of a method in VASP, and the static one 9%. In this cell, the program warned that the k-points may be too few for this response.", "electronic_dielectric_constant": 17.2, "static_dielectric_constant": 23.1, "mean_born_charges_e": {"Ge": 0.59, "Si": 0.86, "Te": -1.35}}, "run_times": ["r²SCAN+rVV10 relaxation, perturbation theory with a field and Allen–Feldman sums in our DFT code (100 atoms): 780 s on 16 vCPUs (AMD EPYC)."]}